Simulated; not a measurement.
{"material": "P6₃/mmc Ru(0001) on P4/mmm FePt(101)", "family": "joints between two conductors", "design": {"substrate": "FePt", "film": "Ru", "fit": 1}, "method": "One abrupt interface between two stoichiometric slabs in vacuum, at 0 K, with the film strained to the substrate. Indices are on the axes of each space group's standard setting. Each crystal was relaxed beforehand in r²SCAN+rVV10 in VASP. The learned potential PET-MAD ranked its faces and endings, and with D3 chose the arrangement, and but for magnetic metals and some other magnets set the film's thinning and inner displacements and each slab's far face, which DFT holds as they are. r²SCAN+rVV10 in our DFT code (PAW, 480 eV, dipole correction) relaxed up to 6 Å on each side of the interface, and the same atoms of each slab alone, for up to three pairs of endings. The values are those of the pair with the highest work of separation less the cost of its two cuts, which is the potential's less what the bare slabs gain in DFT.", "check_against_measurements": {"summary": "The works were compared with published values for 30 pairs. The 6 pairs of solid elements, whose values rest on estimated surface energies, were 0.27 J/m² off (root mean square), but the 24 of a metal on a carbide, nitride or boride, mostly measured as liquid drops and then raised by 28% (the median by which the solid metals' calculated surface energies exceed their liquids' measured surface tensions), were 1.3 J/m² too high on average, and their differences hardly beat predicting none (1.15 against 1.26 J/m²). The work functions of 41 faces, nearly all of elements, were 0.31 eV off, and 0.11 eV too low on average. Works between other compounds, and the distance, are unchecked. About a fifth of the library was added after this comparison: most of its magnets, ordered alloys and semimetals, every crystal of over 24 atoms, and those with Pr, Nd or a noble gas.", "properties": {"work of separation": {"bar": "missed, with an error in a change of 1.18 J/m², against a bar of 0.45 and 1.44 for predicting no change", "least_change_taken_as_resolved": "1.45 J/m²"}, "contact potential": {"bar": "missed, with an error in a change of 0.41 eV, against a bar of 0.30 and 0.82 for predicting no change", "least_change_taken_as_resolved": "0.45 eV"}}}, "warnings": ["Nothing tests how far the two crystals would react in time, or whether this interface could be grown. Other faces, endings or oxygen contents can give very different values."], "substrate": {"formula": "FePt", "space_group": "P4/mmm", "lattice_lengths_A": [2.727, 2.727, 3.709], "face": "(101)", "cells_in_the_ending": 1, "outer_planes_before_relaxing": "FePt, FePt at 2.2 Å", "on_the_relaxed_bare_face": "each element's outermost atom lies at a depth of 0.0 Å for Fe and 0.3 Å for Pt", "bare_work_function_eV": 4.79}, "film": {"formula": "Ru", "space_group": "P6_3/mmc", "lattice_lengths_A": [2.699, 2.699, 4.267], "face": "(0001)", "cells_in_the_ending": 1, "outer_planes_before_relaxing": "Ru, Ru at 2.1 Å", "note": "The lattice lengths are the unstrained crystal's, and the bare levels the strained film's.", "bare_work_function_eV": 5.14}, "fit": "2 cells of Ru(0001) on 1 of FePt(101), with [11-20] along [010], in 12.6 Å² and 24 atoms; the film is strained by +1.0% and −1.5% in the plane and +0.3% along its normal", "values": {"work_of_separation_J_per_m2": 4.9, "shortest_distance_across_A": 2.65, "contact_potential_eV": 0.34}, "standard_errors": {}, "definitions": {"work_of_separation_J_per_m2": "The energy to part the interface into two relaxed slabs, with the film still strained.", "shortest_distance_across_A": "The shortest distance between an atom of the substrate and one of the film.", "contact_potential_eV": "The film's work function less the substrate's, on the bare faces that join."}, "search": ["the learned potential PET-MAD, with D3's dispersion, relaxed 32 placings, and has a work of separation of 6.08 J/m² for this one", "FePt ends, before relaxing and in one cell of its face, in FePt, FePt at 2.2 Å", "Ru ends, before relaxing and in one cell of its face, in Ru, Ru at 2.1 Å", "FePt's (101) is (111) on the fcc-like axes that are often used for it", "the potential has no spin, and was given Cr in place of Fe", "in the search, ferromagnetic FePt kept its bulk's structure throughout"], "other_endings": [], "bonding": "shortest distance across 2.65 Å (Ru–Fe, the film's atom first); contacts within 1.17 times their covalent radii and 0.7 Å of both atoms' shortest: Ru–Fe 23.9 per nm² at 2.65–2.68 Å, Ru–Pt 23.9 per nm² at 2.71–2.73 Å", "structure": {"cell_A": [[2.727, 0.0, 0.0], [0.0, 4.604, 0.0], [0.0, 0.0, 38.4]], "symbols": "Fe Pt Fe Pt Fe Pt Fe Pt Fe Pt Fe Pt Ru Ru Ru Ru Ru Ru Ru Ru Ru Ru Ru Ru", "substrate_atoms": 12, "positions_from_the_learned_potential_A": [[0.0, 1.13, 7.35], [1.36, 3.43, 7.35], [0.0, 2.75, 9.55], [1.36, 0.44, 9.55], [0.0, 4.36, 11.75], [1.36, 2.06, 11.75], [0.0, 1.37, 13.94], [1.36, 3.67, 13.94], [0.0, 2.99, 16.14], [1.36, 0.69, 16.14], [0.0, 0.0, 18.34], [1.36, 2.3, 18.34], [0.0, 0.01, 31.05], [1.37, 0.77, 28.99], [0.0, 0.01, 26.84], [1.37, 0.76, 24.72], [0.0, 0.01, 22.58], [1.36, 0.74, 20.45], [1.37, 2.32, 31.05], [0.0, 3.07, 28.99], [1.37, 2.31, 26.84], [0.0, 3.07, 24.72], [1.37, 2.31, 22.59], [0.0, 3.08, 20.48]], "relaxed_positions_A": [[0.0, 1.13, 7.35], [1.36, 3.43, 7.35], [0.0, 2.75, 9.55], [1.36, 0.44, 9.55], [0.0, 4.36, 11.75], [1.36, 2.06, 11.75], [0.0, 1.38, 13.95], [1.36, 3.69, 13.93], [0.0, 2.97, 16.1], [1.36, 0.67, 16.15], [0.0, 0.03, 18.35], [1.36, 2.36, 18.3], [0.0, 0.02, 31.1], [1.36, 0.78, 29.04], [0.0, 0.02, 26.89], [1.36, 0.79, 24.74], [0.0, 0.03, 22.6], [1.36, 0.78, 20.53], [1.37, 2.33, 31.1], [0.0, 3.08, 29.04], [1.36, 2.32, 26.89], [0.0, 3.1, 24.73], [1.36, 2.34, 22.62], [0.0, 3.1, 20.52]], "largest_force_eV_per_A": 0.031}, "run_times": ["structure search with the learned potential PET-MAD and D3 (24 atoms): 61 s on 16 vCPUs (Intel Xeon).", "r²SCAN+rVV10 relaxation of a slab in our DFT code, 3 runs (12 to 24 atoms): 37 to 159 s each on 16 vCPUs (AMD EPYC, Intel Xeon).", "r²SCAN+rVV10 single point of a slab in our DFT code, 3 runs (12 to 24 atoms): 9 to 95 s each on 16 vCPUs (AMD EPYC)."]}